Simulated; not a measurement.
{"material": "amorphous Ge₀.₉Al₀.₁O₁.₉₅ on GaN", "family": "amorphous insulators on GaN and silicon carbide", "design": {"channel": "GaN", "host": "Ge", "guest": "Al", "share": 0.1, "nitrogen": 0}, "what": "one cell of amorphous Ge₀.₉Al₀.₁O₁.₉₅", "formula": "Al4Ge35O76", "method": "Quenched from the melt with the learned potential PET-MAD, which also gave the vibrations, and relaxed with its cell in r²SCAN (our DFT code). The gap with vibrations is from one snapshot, so its difference from the gap at rest is noisy. A gap is at Γ. It passes over one filled level for every 20 anions, and up to as many empty ones that are spread over fewer than ten atoms. The optical permittivity is from r²SCAN in VASP.", "check_against_measurements": {"summary": "Barriers for holes were compared with 18 photoemission values from three groups, mostly of simple oxides on GaN. A change of insulator within one group's values was 0.63 eV off, against 1.03 eV for predicting no change, but among the metal oxides alone it was hardly better than predicting no change. Barriers for electrons failed the same check (1.6 eV off, no better than no change), and oxynitrides, the interface's own dipole and the other properties are unchecked.", "properties": {"barrier for holes": {"bar": "missed, with an error in a change of 0.63 eV, where 0.5 was allowed and predicting no change gives 1.03", "least_change_taken_as_resolved": "0.65 eV"}}, "failed": {"barrier for electrons": "an error in a change of 1.63 eV, against a bar of 0.50 and 1.60 for predicting no change"}}, "known_limit": "Against 12 measured cases on GaN and SiC, ten of this method's conduction edges were within about 0.8 eV, as often high as low. MgO's was about 3 eV too low, and that of an oxide of Al and Ti 1.5 eV too high. So a change in the barrier for electrons between insulators was no better than predicting none.", "caveats": ["By our own rule, a cell is partly crystallised if its cations' strongest Bragg peak is over half a perfect crystal's. Glassy ones have 0.15 to 0.4 of it, and some lie between.", "The hybrid's gaps of these glasses can miss those of real films by about 2 eV either way. Silica's is 9.9 eV against a measured 8.9 (Afanas'ev and Stesmans, 2000), and MgO's barriers on GaN are 2.3 eV for holes and 0.1 for electrons, against a measured 1.2 and 2.8 (Supardan and colleagues, 2019)."], "quench_ps": 14.4, "partly_crystallised": false, "density_g_cm3": 3.397, "optical_permittivity_zz": 2.498, "gap_ev": {"r2scan": 3.665, "hse06": 4.854, "dielectric_dependent_pbe0": 7.215, "dielectric_dependent_pbe0_with_vibrations": 6.978}, "cations": {"Al": {"anions_around": 4.0, "median_bond_angstrom": 1.733}, "Ge": {"anions_around": 4.029, "median_bond_angstrom": 1.749}}, "largest_force_left_ev_angstrom": 0.034, "structure_from_learned_potential": {"lattice_angstrom": [[12.32, 0.0, 0.0], [0.0, 12.32, 0.0], [0.0, 0.0, 12.32]], "sites_fractional": [["O", 0.4636, 0.4013, 0.8073], ["Ge", 0.7959, 0.8525, 0.0421], ["Ge", 0.1327, 0.473, 0.8114], ["O", 0.2102, 0.8947, 0.3958], ["O", 0.1424, 0.1681, 0.9854], ["O", 0.8965, 0.9123, 0.9651], ["O", 0.3807, 0.9541, 0.2369], ["Ge", 0.8069, 0.4407, 0.1606], ["O", 0.2591, 0.661, 0.518], ["O", 0.1867, 0.0727, 0.2605], ["O", 0.8284, 0.6487, 0.8615], ["O", 0.4328, 0.0711, 0.6496], ["O", 0.6628, 0.623, 0.0339], ["O", 0.8659, 0.7502, 0.5431], ["O", 0.4131, 0.9219, 0.8189], ["Ge", 0.4101, 0.9755, 0.5447], ["O", 0.2054, 0.7558, 0.735], ["O", 0.7604, 0.918, 0.1601], ["O", 0.8433, 0.489, 0.689], ["O", 0.9241, 0.1498, 0.5853], ["Ge", 0.3788, 0.8666, 0.9455], ["Ge", 0.9066, 0.6598, 0.2143], ["Ge", 0.327, 0.4469, 0.234], ["O", 0.5395, 0.2967, 0.5319], ["Ge", 0.8706, 0.2669, 0.5251], ["O", 0.6667, 0.0987, 0.5406], ["Ge", 0.3755, 0.0543, 0.7777], ["Ge", 0.5401, 0.4353, 0.5298], ["Ge", 0.1756, 0.3066, 0.9875], ["O", 0.5577, 0.6409, 0.8351], ["O", 0.8212, 0.5541, 0.2517], ["O", 0.6977, 0.8172, 0.9446], ["O", 0.7536, 0.3014, 0.6155], ["O", 0.0508, 0.7387, 0.9057], ["O", 0.5395, 0.2815, 0.9846], ["Al", 0.8047, 0.6135, 0.9943], ["O", 0.4518, 0.4018, 0.1734], ["O", 0.9528, 0.8737, 0.7378], ["O", 0.1048, 0.9518, 0.9126], ["Ge", 0.4307, 0.0315, 0.1288], ["O", 0.9508, 0.1232, 0.2264], ["Ge", 0.5732, 0.5184, 0.1194], ["O", 0.0093, 0.9946, 0.398], ["O", 0.2722, 0.7762, 0.9555], ["Al", 0.626, 0.2144, 0.6065], ["O", 0.7663, 0.9163, 0.4398], ["O", 0.9637, 0.3747, 0.5372], ["O", 0.5476, 0.6125, 0.222], ["Ge", 0.1458, 0.339, 0.3512], ["Ge", 0.583, 0.6201, 0.3619], ["Ge", 0.511, 0.2682, 0.8422], ["Al", 0.8415, 0.2089, 0.2606], ["O", 0.9961, 0.6519, 0.6939], ["O", 0.8744, 0.3292, 0.1974], ["O", 0.3547, 0.5297, 0.3409], ["Ge", 0.286, 0.9983, 0.3308], ["O", 0.212, 0.5722, 0.8747], ["Ge", 0.1066, 0.9391, 0.4829], ["Ge", 0.5928, 0.7208, 0.9492], ["O", 0.0886, 0.813, 0.5554], ["O", 0.9986, 0.4917, 0.8537], ["O", 0.2396, 0.5239, 0.1523], ["O", 0.4161, 0.1645, 0.8571], ["O", 0.0313, 0.6159, 0.1605], ["O", 0.6045, 0.0094, 0.3203], ["Ge", 0.1293, 0.0846, 0.8712], ["Ge", 0.9124, 0.5738, 0.7783], ["O", 0.4134, 0.4935, 0.5547], ["O", 0.8507, 0.7215, 0.088], ["O", 0.1836, 0.4019, 0.4717], ["O", 0.567, 0.008, 0.1002], ["O", 0.1735, 0.3444, 0.8512], ["Ge", 0.6444, 0.9902, 0.4554], ["O", 0.1329, 0.2498, 0.6377], ["Ge", 0.9693, 0.7758, 0.635], ["O", 0.6957, 0.7027, 0.3814], ["Ge", 0.1, 0.3751, 0.582], ["O", 0.6663, 0.4183, 0.1497], ["O", 0.0841, 0.3903, 0.0579], ["Ge", 0.805, 0.7828, 0.4179], ["O", 0.9056, 0.7591, 0.3155], ["O", 0.0634, 0.4328, 0.2833], ["O", 0.3076, 0.3297, 0.0301], ["O", 0.3533, 0.9855, 0.0191], ["O", 0.8559, 0.4947, 0.0405], ["Ge", 0.1863, 0.7116, 0.8643], ["O", 0.7298, 0.1515, 0.196], ["O", 0.0213, 0.1175, 0.7847], ["Ge", 0.5504, 0.499, 0.8646], ["O", 0.2631, 0.3246, 0.2715], ["Ge", 0.433, 0.2879, 0.0783], ["O", 0.4142, 0.1703, 0.1545], ["O", 0.6817, 0.4385, 0.8428], ["O", 0.4777, 0.6818, 0.4345], ["O", 0.3195, 0.8803, 0.5894], ["O", 0.6178, 0.4873, 0.639], ["Ge", 0.6711, 0.0272, 0.1964], ["Ge", 0.3677, 0.5944, 0.466], ["Ge", 0.7227, 0.4201, 0.7039], ["Ge", 0.0555, 0.1005, 0.3108], ["O", 0.4974, 0.5057, 0.9993], ["Al", 0.2348, 0.7703, 0.6007], ["O", 0.5347, 0.9169, 0.5102], ["O", 0.4843, 0.79, 0.004], ["O", 0.6091, 0.233, 0.7485], ["O", 0.2363, 0.0731, 0.7799], ["O", 0.3565, 0.0575, 0.4388], ["O", 0.8212, 0.2386, 0.3998], ["Ge", 0.101, 0.4902, 0.1591], ["Ge", 0.9974, 0.8674, 0.8755], ["O", 0.6005, 0.487, 0.4096], ["O", 0.1378, 0.4779, 0.6704], ["Ge", 0.0505, 0.1356, 0.6466], ["O", 0.1259, 0.0287, 0.59], ["O", 0.0817, 0.219, 0.3899]]}, "structure_after_r2scan": {"lattice_angstrom": [[12.504, 0.116, 0.275], [0.116, 12.266, -0.4], [0.275, -0.4, 12.344]], "sites_fractional": [["O", 0.4672, 0.3949, 0.8111], ["Ge", 0.7896, 0.844, 0.0494], ["Ge", 0.1371, 0.4796, 0.8076], ["O", 0.2109, 0.8868, 0.3858], ["O", 0.1494, 0.1814, 0.9781], ["O", 0.8824, 0.9107, 0.9731], ["O", 0.3868, 0.9529, 0.2314], ["Ge", 0.8081, 0.4313, 0.1528], ["O", 0.2552, 0.6548, 0.5219], ["O", 0.1905, 0.0654, 0.2608], ["O", 0.8299, 0.6484, 0.8677], ["O", 0.425, 0.0656, 0.6479], ["O", 0.6615, 0.6195, 0.0377], ["O", 0.8603, 0.7771, 0.5495], ["O", 0.4229, 0.9187, 0.8163], ["Ge", 0.4029, 0.9711, 0.5385], ["O", 0.1924, 0.7711, 0.7334], ["O", 0.7496, 0.9092, 0.1718], ["O", 0.8426, 0.5007, 0.6821], ["O", 0.9296, 0.1536, 0.5883], ["Ge", 0.3815, 0.8685, 0.9412], ["Ge", 0.9021, 0.6559, 0.212], ["Ge", 0.327, 0.4458, 0.2397], ["O", 0.5465, 0.2966, 0.5416], ["Ge", 0.878, 0.2661, 0.5257], ["O", 0.6702, 0.0951, 0.5407], ["Ge", 0.3736, 0.0467, 0.7778], ["Ge", 0.5428, 0.4352, 0.5377], ["Ge", 0.1883, 0.317, 0.9779], ["O", 0.5591, 0.632, 0.8423], ["O", 0.8188, 0.5505, 0.2448], ["O", 0.6913, 0.8125, 0.9559], ["O", 0.7569, 0.3029, 0.6177], ["O", 0.0468, 0.7493, 0.9061], ["O", 0.5385, 0.2698, 0.9798], ["Al", 0.803, 0.6034, 0.9946], ["O", 0.4517, 0.4, 0.1735], ["O", 0.9499, 0.8827, 0.7445], ["O", 0.0812, 0.971, 0.9238], ["Ge", 0.4354, 0.0338, 0.129], ["O", 0.9584, 0.1145, 0.222], ["Ge", 0.578, 0.5144, 0.1231], ["O", 0.0122, 0.9945, 0.3962], ["O", 0.2668, 0.7924, 0.9485], ["Al", 0.632, 0.2149, 0.6093], ["O", 0.7539, 0.9136, 0.42], ["O", 0.967, 0.3744, 0.5429], ["O", 0.5572, 0.6088, 0.2342], ["Ge", 0.1391, 0.3402, 0.3419], ["Ge", 0.5865, 0.6127, 0.3742], ["Ge", 0.5059, 0.2589, 0.8402], ["Al", 0.8489, 0.2046, 0.2577], ["O", 0.9908, 0.6587, 0.6844], ["O", 0.8749, 0.3226, 0.1925], ["O", 0.3694, 0.5106, 0.3546], ["Ge", 0.2863, 0.9917, 0.3277], ["O", 0.2101, 0.5854, 0.8671], ["Ge", 0.1058, 0.9357, 0.4756], ["Ge", 0.5909, 0.7157, 0.9573], ["O", 0.0853, 0.8146, 0.5509], ["O", 0.0003, 0.4972, 0.842], ["O", 0.2421, 0.5344, 0.1755], ["O", 0.4003, 0.1683, 0.8527], ["O", 0.0312, 0.6185, 0.1621], ["O", 0.5961, 0.0278, 0.3236], ["Ge", 0.1267, 0.0887, 0.8689], ["Ge", 0.916, 0.5802, 0.7728], ["O", 0.4163, 0.4957, 0.5671], ["O", 0.8475, 0.7143, 0.0899], ["O", 0.179, 0.4046, 0.4624], ["O", 0.572, 0.0131, 0.1016], ["O", 0.1874, 0.3553, 0.8446], ["Ge", 0.6365, 0.9915, 0.4503], ["O", 0.1387, 0.2515, 0.6265], ["Ge", 0.9661, 0.7847, 0.635], ["O", 0.6987, 0.6877, 0.4082], ["Ge", 0.1029, 0.376, 0.5774], ["O", 0.6691, 0.4115, 0.1436], ["O", 0.0974, 0.4075, 0.0507], ["Ge", 0.7994, 0.7811, 0.4237], ["O", 0.9004, 0.7542, 0.3196], ["O", 0.0583, 0.4344, 0.2801], ["O", 0.3151, 0.335, 0.0261], ["O", 0.361, 0.9921, 0.0183], ["O", 0.854, 0.4835, 0.0327], ["Ge", 0.1819, 0.7249, 0.8602], ["O", 0.739, 0.1465, 0.1973], ["O", 0.0299, 0.1333, 0.7828], ["Ge", 0.5525, 0.4917, 0.8693], ["O", 0.2564, 0.3246, 0.2583], ["Ge", 0.4327, 0.2848, 0.0766], ["O", 0.4129, 0.1743, 0.1558], ["O", 0.6849, 0.4351, 0.84], ["O", 0.477, 0.677, 0.447], ["O", 0.3165, 0.8751, 0.5807], ["O", 0.6197, 0.4929, 0.6438], ["Ge", 0.6689, 0.0302, 0.2006], ["Ge", 0.3704, 0.589, 0.4771], ["Ge", 0.727, 0.4305, 0.7004], ["Ge", 0.0574, 0.0955, 0.3077], ["O", 0.502, 0.5012, 0.0068], ["Al", 0.2271, 0.7738, 0.5988], ["O", 0.5292, 0.9152, 0.4978], ["O", 0.4761, 0.7879, 0.0039], ["O", 0.6053, 0.2132, 0.7488], ["O", 0.2351, 0.0449, 0.7838], ["O", 0.3484, 0.0523, 0.4399], ["O", 0.8326, 0.2359, 0.4003], ["Ge", 0.1072, 0.4974, 0.1651], ["Ge", 0.9887, 0.8759, 0.8809], ["O", 0.6027, 0.4796, 0.4158], ["O", 0.1436, 0.4802, 0.6667], ["Ge", 0.0549, 0.1418, 0.6436], ["O", 0.1273, 0.0284, 0.5842], ["O", 0.0765, 0.2228, 0.3821]]}, "run_times": ["r²SCAN and HSE06 on the channel's crystal in our DFT code (4 atoms): 11 s on 16 vCPUs (Intel Xeon).", "melt, quench and vibrations of the glass with PET-MAD, 6 runs (115 atoms): 907 to 3,920 s each on 4 vCPUs (AMD EPYC, Intel Xeon).", "r²SCAN relaxation of the glass in our DFT code, 6 runs (115 atoms): 128 to 476 s each on 16 vCPUs (AMD EPYC, Intel Xeon).", "levels of the glass in our DFT code, once with HSE06 and twice with dielectric-dependent PBE0, 6 runs (115 atoms): 392 to 1,211 s each on 16 vCPUs (AMD EPYC).", "melt and quench of the insulator on the channel with PET-MAD, 10 runs (295 atoms): 743 to 2,589 s each on 16 vCPUs (AMD EPYC, Intel Xeon).", "r²SCAN relaxation of the stack in our DFT code, 10 runs (385 atoms): 401 to 747 s each on 16 vCPUs (AMD EPYC)."]}